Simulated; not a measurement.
{"formula": "TiGeO4", "space_group": "P2_1/c", "property": "Seebeck coefficient against doping and temperature", "of": {"carriers": "holes"}, "method": {"name": "Boltzmann equation at a constant relaxation time, on r²SCAN's bands with spin–orbit coupling", "program": "The DFT code and BoltzTraP2 26.3.1", "known_error": "In our only tests with gaps over 1 eV in r²SCAN, on three oxides and TiCoSb, whose gaps reach 2.2 eV, it fell short of all 14 measured coefficients, typically by a third."}, "notes": ["Each mass is that of one parabolic band with as many holes and the same conductivity or Seebeck coefficient.", "The values without an axis are for grains of all orientations side by side. In so low a symmetry the axes are the conductivity's principal ones, which are found anew at each doping and temperature.", "While one sign of carrier conducts, the coefficient depends on how the relaxation time changes with energy, and not on its length. The second set of values has scattering in proportion to the density of states, which in doped crystals missed measurements by more, nearly always falling short, and sometimes had the wrong sign.", "The highest power factor is sought among the dopings of 10¹⁷ to 10²¹ per cm³ that give the coefficient the carriers' own sign, and leave the Fermi level within 0.5 eV of the gap.", "Doping only moves the Fermi level in the static crystal's bands, which is crude at 10²¹ per cm³. Phonon drag and polarons are left out, and whether the crystal can be so doped or so heated isn't calculated.", "The remaining notes are on the crystal's structure and ground state.", "The gap in r²SCAN is typically 20 to 30% too narrow, by our tests."], "values": {"net_doping_per_cm3": [1e+18, 1e+19, 1e+20, 1e+21], "seebeck_coefficient_microvolt_per_K": {"300 K": [561, 364, 177, 50], "600 K": [650, 452, 258, 96], "900 K": [704, 505, 309, 133]}, "seebeck_coefficient_with_scattering_by_density_of_states_microvolt_per_K": {"300 K": [517, 320, 138, 27], "600 K": [602, 404, 212, 56], "900 K": [650, 452, 257, 83]}, "seebeck_coefficient_by_axis_microvolt_per_K": {"best conducting": {"300 K": [560, 363, 176, 50], "600 K": [649, 451, 257, 95], "900 K": [703, 505, 309, 133]}, "second": {"300 K": [560, 363, 176, 49], "600 K": [649, 451, 257, 95], "900 K": [703, 504, 309, 134]}, "third": {"300 K": [564, 367, 180, 52], "600 K": [654, 456, 262, 97], "900 K": [706, 508, 311, 131]}}, "conductivity_over_relaxation_time_1e18_per_ohm_m_s": {"300 K": [0.017, 0.17, 1.7, 15], "600 K": [0.016, 0.16, 1.6, 15], "900 K": [0.015, 0.15, 1.5, 14]}, "conductivity_over_relaxation_time_by_axis_1e18_per_ohm_m_s": {"best conducting": {"300 K": [0.019, 0.19, 1.9, 17], "600 K": [0.018, 0.18, 1.8, 16], "900 K": [0.017, 0.17, 1.7, 15]}, "second": {"300 K": [0.019, 0.19, 1.8, 17], "600 K": [0.018, 0.18, 1.8, 16], "900 K": [0.017, 0.17, 1.7, 15]}, "third": {"300 K": [0.013, 0.13, 1.3, 12], "600 K": [0.013, 0.12, 1.2, 12], "900 K": [0.012, 0.12, 1.2, 11]}}, "undoped_seebeck_coefficient_microvolt_per_K": {"900 K": -4}, "undoped_seebeck_coefficient_with_scattering_by_density_of_states_microvolt_per_K": {"900 K": 141}, "undoped_seebeck_coefficient_by_axis_microvolt_per_K": {"best conducting": {"900 K": -526}, "second": {"900 K": 387}, "third": {"900 K": 442}}, "undoped_conductivity_over_relaxation_time_1e18_per_ohm_m_s": {"900 K": 3.4e-05}, "undoped_conductivity_over_relaxation_time_by_axis_1e18_per_ohm_m_s": {"best conducting": {"900 K": 4.5e-05}, "second": {"900 K": 2.8e-05}, "third": {"900 K": 2.8e-05}}, "undoped_carriers_of_each_sign_per_cm3": {"900 K": 1100000000000000.0}, "fermi_level_below_the_valence_band_top_eV": {"300 K": [-0.1, -0.04, 0.03, 0.2], "600 K": [-0.26, -0.14, -0.01, 0.19], "900 K": [-0.44, -0.26, -0.08, 0.17]}, "conductivity_mass_in_electron_masses": {"300 K": [1.7, 1.7, 1.7, 1.9], "600 K": [1.8, 1.8, 1.8, 1.9], "900 K": [1.8, 1.9, 1.9, 2.0]}, "seebeck_mass_in_electron_masses": {"300 K": [1.7, 1.7, 1.7, 1.7], "600 K": [1.7, 1.7, 1.7, 1.7], "900 K": [1.7, 1.7, 1.7, 1.7]}, "highest_power_factor_over_relaxation_time_1e10_W_per_m_K2_s": {"300 K": 5.4, "600 K": 14, "900 K": 25}, "doping_at_that_power_factor_per_cm3": {"300 K": 2e+20, "600 K": 5e+20, "900 K": 8e+20}, "seebeck_coefficient_at_that_power_factor_microvolt_per_K": {"300 K": 136, "600 K": 140, "900 K": 146}, "gap_of_these_bands_eV": 1.95}, "structure": {"cell": {"a": 5.373, "b": 4.492, "c": 5.347, "beta": 113.47}, "sites": [["Ti", "2a", 0, 0, 0], ["Ge", "2d", 0.5, 0, 0.5], ["O", "4e", 0.1603, 0.1864, 0.3554], ["O", "4e", 0.3534, 0.7023, 0.6571]], "relaxed_in": "r²SCAN", "starting_structure": "a calculated one from the Alexandria database"}, "ground_state": {"method": "r²SCAN", "program": "dft", "energy_above_hull_meV_per_atom": 46, "magnetic_order": "none"}, "notes_on_the_results": {"notes": ["The bands have a gap of 1.95 eV, against a gap of 1.95 eV without spin–orbit coupling.", "Within 0.3 eV of their top, the valence bands have maxima at Γ (one valley).", "The sums count the calculated bands' states within 1.2 eV of the band edges, with BoltzTraP2's limit on the Fermi function's argument (fd._FD_XMAX) set to 60. For the second set, our script finds the mean squared velocity at each energy in bins of 0.005 meV, on up to eight randomly shifted k-meshes.", "BoltzTraP2 interpolated the bands from 183 k-points that symmetry leaves distinct, and misses further points near the edges by about 1 meV. As a check, the sums were repeated with those further points in the interpolation, with other random shifts. That changes the given tables of Seebeck coefficients and conductivities by 1% or less, with a coefficient's size taken as at least 86 μV/K and at most 500.", "The undoped values hang on the gap, and the coefficient above all on the assumption that electrons and holes have the same relaxation time. At 900 K the two sets disagree even in its sign, so the bands alone don't settle it. At 900 K they hold only for a perfect crystal, since a real one's defects can outnumber so few carriers. At 300 and 600 K so few carriers cross the gap that they aren't given."]}, "run_times": {"this_property": ["r²SCAN+SOC single point with band energies, 2 runs (12 atoms, 72 k-points): 15 s (bands at 99 k-points) and 17 s (bands at 108 k-points) on 16 vCPUs (AMD EPYC).", "BoltzTraP2, band interpolation and Boltzmann transport, 2 runs (12 atoms, 9 bands): 16 s (183 irreducible k-points) and 16 s (207 irreducible k-points) on 4 vCPUs (AMD EPYC).", "BoltzTraP2, band interpolation and search for valleys (12 atoms, 9 bands, 183 irreducible k-points): 2 s on 4 vCPUs (Intel Xeon).", "Together these used 11 vCPU-minutes."]}}